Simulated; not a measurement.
{"formula": "CrSnSbO6", "space_group": "P4_2nm", "property": "a calculation that gave no result", "of": {"calculation": "a switching path"}, "method": {"name": "a switching path, for the crystal as relaxed in r²SCAN+U (U = 1 eV on Cr)", "program": "The DFT code for the ground state"}, "notes": ["The remaining notes are on the crystal's structure and ground state.", "In our tests on oxides, the gap in r²SCAN with a U missed measured ones by 0.5 eV on average, and was about as often too wide as too narrow.", "r²SCAN+U can choose the wrong magnetic order, or give one to a crystal that really has none."], "structure": {"cell": {"a": 4.654, "c": 9.33}, "sites": [["Cr", "2a", 0, 0, 0], ["Sn", "2a", 0, 0, 0.3325], ["Sb", "2a", 0, 0, 0.666], ["O", "4c", 0.1884, 0.1884, 0.8322], ["O", "4c", 0.197, 0.197, 0.5044], ["O", "4c", 0.1973, 0.1973, 0.1627]], "relaxed_in": "r²SCAN+U (U = 1 eV on Cr)", "starting_structure": "a calculated one from the Materials Project"}, "ground_state": {"method": "r²SCAN+U", "program": "dft", "energy_above_hull_meV_per_atom": 0, "magnetic_order": "antiferromagnetic"}, "notes_on_the_results": {"notes": ["The polarisation would be the change from a reference, a non-polar structure halfway to the reversed crystal, and each one that DFT was given couldn't be relaxed, or changed too far as it relaxed. The search found only far references, which take a large shear, or a shift of over 1.2 Å for some atom or 0.56 Å as a root mean square. A real crystal may well not switch by so long a route."]}, "run_times": {"this_calculation": ["r²SCAN+U relaxation, 2 runs (36 atoms, spin-polarised): 80 s (24 k-points, 25 steps) and 1.9 min (84 k-points, 6 steps) on 16 vCPUs.", "r²SCAN+U single point (36 atoms, 210 k-points, spin-polarised): 63 s on 16 vCPUs (AMD EPYC).", "Together these used 68 vCPU-minutes."]}}